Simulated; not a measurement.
{"formula": "Nb6IrSn", "space_group": "Pm-3", "property": "orbital make-up of the electronic states", "method": {"name": "r²SCAN, with Löwdin's projections of the states", "program": "our DFT code", "known_error": "In our tests on 61 crystals, our DFT code and VASP agreed within 0.05 eV on a centre and 1 point on a share nine times in ten, but another choice of orbitals often changes a share by 10 to 60% of itself, and typically moves a centre by 0.1 eV, or by 0.3 for an early metal's d and 0.7 for a metal's p."}, "notes": ["Our DFT code projects the states on free atoms' orbitals, made orthogonal by Löwdin's method, and our own script averages over energy, so counts and shares are approximate.", "A shell's centre is the mean energy of the middle 80% of its filled states, over all its element's atoms, and its marks are the means around their 10% and 90% points. Its count includes its share of the bonds, so a formally empty shell has one too.", "Energies are from the Fermi level, and states are counted down to −12 eV, or −17 for Nb 4d, Sn 5s and Sn 5p. A shell may have gaps between its marks, so its centre is a mean and needn't be a level. Weight in a distant band can pull a mark far out, and the centre too.", "Densities of states are of both spins, and are converged to about 5%, except beside narrow peaks and in dips. Those at the Fermi level are averaged over about 0.1 eV, so beside a steep edge they take in its tail.", "The rest of the states lies in shells that aren't named, such as most elements' outer s, or in no orbital, as between the atoms. Most metals' empty p shells aren't projected on, so their neighbours' counts and shares take in part of that weight.", "These states are calculated without spin–orbit coupling, which would split Ir 5d and Sn 5p."], "values": {"filled_shells": {"Nb 4d": {"electrons_per_atom": 4.3, "centre_eV": -2.28, "lower_mark_eV": -4.6, "upper_mark_eV": -0.6}, "Ir 5d": {"electrons_per_atom": 7.7, "centre_eV": -3.51, "lower_mark_eV": -4.5, "upper_mark_eV": -1.7}, "Sn 5s": {"electrons_per_atom": 1.2, "centre_eV": -8.84, "lower_mark_eV": -9.3, "upper_mark_eV": -5.4}, "Sn 5p": {"electrons_per_atom": 2.8, "centre_eV": -3.73, "lower_mark_eV": -5.1, "upper_mark_eV": -1.7}}, "states_at_the_fermi_level_per_eV_per_atom": 1.01, "mean_states_per_eV_per_atom_in_ranges_from_the_fermi_level": {"−1.5 to 0 eV": 0.83, "−0.3 to 0 eV": 0.79, "0 to 0.3 eV": 1.34, "0 to 1.5 eV": 0.74}, "shares_at_the_fermi_level_percent": {"Nb 4d": 79, "Ir 5d": 7, "Sn 5p": 2, "the rest": 11}, "states_at_the_fermi_level_per_eV_per_atom_of_its_element": {"Nb 4d": 1.06, "Ir 5d": 0.59, "Sn 5s": 0.036, "Sn 5p": 0.17}}, "structure": {"cell": {"a": 5.222}, "sites": [["Nb", "6f", 0.2422, 0, 0.5], ["Ir", "1a", 0, 0, 0], ["Sn", "1b", 0.5, 0.5, 0.5]], "relaxed_in": "r²SCAN", "starting_structure": "a calculated one, made by putting other elements into a structure from the Materials Project or the Crystallography Open Database and relaxing it with the learned potential PET-OMat"}, "ground_state": {"method": "r²SCAN", "program": "our DFT code", "energy_above_hull_meV_per_atom": 46, "magnetic_order": "none"}, "notes_on_the_results": {"notes": ["Within 1.5 eV of the Fermi level the density of states, per eV and atom and averaged over about 0.1 eV, is highest (1.49) at +0.20 eV. It stays above half of that from −0.18 to +0.58 eV. Within 1.5 eV of the Fermi level it is lowest (0.36) at +0.95 eV."]}, "run_times": {"this_property": ["Our DFT code, r²SCAN single point with density of states (8 atoms, 7×7×7 k-mesh, 13×13×13 k-mesh for the density of states): 21 s on 4 vCPUs (AMD EPYC)."]}}